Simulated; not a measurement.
{"formula": "La2BiO2", "space_group": "I4/mmm", "property": "vacancy", "of": {"defect": "O vacancy", "charge": 0}, "method": {"name": "r²SCAN supercell, relaxed in a fixed cell", "program": "dft", "known_error": "In 25 pure metals the vacancy's energy was 0.3 eV from the measured one on average and up to 1.1 eV off, and O's in twelve oxides 0.8 eV and up to 1.9; no alloy or metallic compound was checked, and of magnetic compounds only two oxides, whose O vacancies were 0.3 and 0.9 eV too high."}, "notes": ["It is in a supercell of 50 atoms that repeats every 9.6 Å.", "Its cell was run without spin, so no moment was looked for.", "In the compound the chemical potential of O is at most its element's, and wherever it is lower, the vacancy costs less by as much.", "The values leave out spin–orbit coupling."], "caution": "Some of these results are doubtful; see the notes after them.", "structure": {"cell": {"a": 4.078, "c": 14.244}, "sites": [["La", "4e", 0, 0, 0.3352], ["Bi", "2a", 0, 0, 0], ["O", "4d", 0, 0.5, 0.25]], "relaxed_in": "r²SCAN", "starting_structure": "a calculated one from the Materials Project"}, "values": {"formation_energy_with_its_atom_put_in_its_element_eV": 5.8, "the_same_with_no_atom_moved_eV": 6.52, "element_as": "O₂ molecules", "change_of_net_moment_muB": null}, "ground_state": {"method": "r²SCAN", "program": "dft", "energy_above_hull_meV_per_atom": 0, "magnetic_order": "none"}, "notes_on_the_results": {"notes": ["Relaxing moves the nearest atoms: 4 La by 0.26 Å outwards on average.", "A learned potential (PET-OMat) gave DFT its first guess. It finds the crystal itself ready to distort, which may be its own error, so it didn't look for other minima, and one may be lower."]}, "run_times": {"this_property": ["The learned potential PET-OMat, relaxations of a supercell with a vacancy (49 atoms, 1 defect position): 41 s on 16 vCPUs (Intel Xeon).", "r²SCAN relaxation in a fixed cell, 2 runs (18 k-points, 5 steps): 5.3 min (49 atoms) and 6.7 min (50 atoms) on 16 vCPUs.", "r²SCAN single point, 2 runs (5 atoms): 9 s (180 k-points) and 51 s (1,280 k-points) on 4 vCPUs (Intel Xeon).", "r²SCAN single point, 3 runs: from 40 s (49 atoms, 18 k-points) to 11 min (50 atoms, 128 k-points) on 16 vCPUs, summing to 15 min.", "Together these used 7.5 vCPU-hours.", "Its runs, timed or not, include those on the perfect crystal, but not any shared ones behind its element's energy."]}}